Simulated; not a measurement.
{"formula": "La6ZnSe5", "space_group": "C2/m", "property": "relaxed structure and formation energy", "method": {"name": "r²SCAN+rVV10", "program": "dft"}, "notes": ["A learned potential took the relaxation's first steps, and DFT finished it. No distortion of lower symmetry was looked for, except any that an order of spins or orbitals brings, so the crystal may be unstable against one.", "The hull is built from a list of measured and predicted phases of these elements, in the same method. Most of those were relaxed by a learned potential and then loosely by DFT, which in a few left the potential's cell as it was.", "The states at the Fermi level are averaged over about 0.1 eV.", "A label such as La1 counts that element's sites, in the structure's order.", "The formation energy is relative to double hcp La, hcp Zn and trigonal Se.", "Our list of phases has no other structure of this formula, so none was compared."], "values": {"formation_energy_eV_per_atom": -1.932, "energy_above_hull_meV_per_atom": 16, "cohesive_energy_eV_per_atom": 5.31, "band_gap_eV": 0.0, "states_at_fermi_level_per_eV_per_atom": 0.51, "unenhanced_sommerfeld_coefficient_mJ_per_K2_per_mol_of_atoms": 1.2, "density_g_per_cm3": 6.27, "volume_Å3_per_atom": 28.55, "magnetic_order": "none", "dimensions_of_bonding": 3, "is_polar": false, "nearest_neighbours_Å": {"La–Zn": 3.04, "La–Se": 3.05}, "neighbours": {"La1": "1 Zn at 3.04 Å and 5 Se (2 at 3.05 and 3 at 3.07 Å)", "La2": "1 Zn at 3.04 Å and 5 Se at 3.06 Å", "Zn": "6 La at 3.04 Å [octahedron]", "Se1": "6 La (4 at 3.06 and 2 at 3.07 Å)", "Se2": "6 La (2 at 3.05 and 4 at 3.06 Å)", "Se3": "6 La (4 at 3.06 and 2 at 3.07 Å)"}, "lowest_mixture_of_other_formulas": [{"formula": "LaSe", "space_group": "Fm-3m", "share_of_atoms": 0.833, "formation_energy_eV_per_atom": -2.274, "structure_is_from": "the Materials Project"}, {"formula": "LaZn", "space_group": "Pm-3m", "share_of_atoms": 0.167, "formation_energy_eV_per_atom": -0.319, "structure_is_from": "the Materials Project"}], "energy_above_that_mixture_meV_per_atom": 16}, "structure": {"cell": {"a": 7.503, "b": 12.966, "c": 7.472, "beta": 109.51}, "sites": [["La", "4i", 0.2482, 0, 0.7509], ["La", "8j", 0.2515, 0.3343, 0.7516], ["Zn", "2a", 0, 0, 0], ["Se", "2d", 0, 0.5, 0.5], ["Se", "4g", 0, 0.334, 0], ["Se", "4h", 0, 0.1681, 0.5]], "relaxed_in": "r²SCAN+rVV10", "before_relaxation": {"source": "a calculated one from the Alexandria database", "space_group": "C2/m", "cell": {"a": 7.527, "b": 13.009, "c": 7.494, "beta": 109.47}, "sites": [["La", "4i", 0.2513, 0, 0.7492], ["La", "8j", 0.249, 0.3323, 0.7494], ["Zn", "2a", 0, 0, 0], ["Se", "2d", 0, 0.5, 0.5], ["Se", "4g", 0, 0.3338, 0], ["Se", "4h", 0, 0.1669, 0.5]]}}, "notes_on_the_results": {"notes": ["Through its 5 Se, each La shares edges with 8 La, and corners with 9 La (La–Se–La 89 to 180°). That count leaves out Zn.", "The relaxed crystal is itself among the listed phases, one from Alexandria.", "No lower state came from starting with parallel spins."], "on_the_method": {"known_error": "On compounds with a large volume per atom in our tests, it missed measured formation enthalpies by 0.06 eV per atom and volumes by 1.7% on average. Its competing phases and elements may have used any of our builds. Put on one zero, their energies agreed within 0.13 meV per atom in nine of ten, but about one magnetic run in fifty ended in another state."}}, "run_times": {"relaxation_and_ground_state": ["The learned potential PET-MAD, first guess at the structure, which DFT may not use (12 atoms): 11 s on 4 vCPUs (AMD EPYC).", "r²SCAN+rVV10 single point (12 atoms, 3×3×3 k-mesh, spin-polarised): 34 s on 4 vCPUs (AMD EPYC).", "r²SCAN+rVV10 single point, 4 runs (12 atoms): from 9 s (96 k-points, light settings) to 21 s (288 k-points) on 16 vCPUs (AMD EPYC), summing to 59 s.", "r²SCAN+rVV10 relaxation (12 atoms, 5×5×5 k-mesh, 5 steps): 23 s on 16 vCPUs (AMD EPYC).", "r²SCAN+rVV10 single point with band energies (12 atoms, 135 k-points, bands at 211 k-points): 27 s on 16 vCPUs (AMD EPYC).", "Together these used 32 vCPU-minutes."]}}